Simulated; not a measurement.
{"formula": "MgMn2O4", "space_group": "Imma", "property": "altermagnetism and spin splitting", "method": {"name": "r²SCAN+U (U = 1.7 eV on Mn)", "program": "dft", "known_error": "Its classing of a given order agreed with a second analysis for all 137 antiferromagnets in our tests, so it is as sure as the calculated order and structure."}, "notes": ["The remaining notes are on the crystal's structure and ground state.", "In our tests on oxides, the gap in r²SCAN with a U missed measured ones by 0.5 eV on average, and was about as often too wide as too narrow.", "r²SCAN+U can choose the wrong magnetic order, or give one to a crystal that really has none."], "values": {"is_altermagnet": false, "largest_spin_moment_within_a_sphere_μB": 3.92, "best_other_order_less_best_altermagnet_meV_per_magnetic_atom": -25}, "structure": {"cell": {"a": 5.894, "b": 5.953, "c": 8.483}, "sites": [["Mg", "4a", 0, 0, 0], ["Mn", "4c", 0.25, 0.25, 0.25], ["Mn", "4e", 0, 0.25, 0.613], ["O", "8h", 0, 0.0331, 0.247], ["O", "8i", 0.2324, 0.25, 0.0286]], "relaxed_in": "r²SCAN+U (U = 1.7 eV on Mn)", "starting_structure": "a calculated one from the Alexandria database"}, "ground_state": {"method": "r²SCAN+U", "program": "dft", "energy_above_hull_meV_per_atom": 28, "magnetic_order": "antiferromagnetic"}, "notes_on_the_results": {"notes": ["In the calculated order, spins are parallel out to 2.95 Å, and opposed in all of the Mn1–Mn2 pairs at 3.41 Å and in none at 3.52 Å. An element's sites are numbered as they come in the structure. The real crystal's pattern can be another.", "It isn't an altermagnet, since a translation takes one spin's atoms to the other's, which makes the two spins' bands the same at every k-point. Of the orders that were searched, the best altermagnet lies 25 meV per Mn higher. That compares the best order of each sort on the structure and k-points of the search's rougher runs, and so leaves out what each gains by relaxing.", "The remaining notes are on the crystal's structure and ground state.", "The crystal lies 28 meV per atom above another structure of this formula, a measured one (COD 1528844) in space group I4_1/amd."]}}